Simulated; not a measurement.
{"formula": "RbSr2F6", "space_group": "Fmmm", "property": "orbital make-up of the electronic states", "method": {"name": "r²SCAN, with Löwdin's projections of the states", "program": "our DFT code", "known_error": "In our tests on 61 crystals, our DFT code and VASP agreed within 0.05 eV on a centre and 1 point on a share nine times in ten, but another choice of orbitals often changes a share by 10 to 60% of itself, and typically moves a centre by 0.1 eV, or by 0.3 for an early metal's d and 0.7 for a metal's p."}, "notes": ["Our DFT code projects the states on free atoms' orbitals, made orthogonal by Löwdin's method, and our own script averages over energy, so counts and shares are approximate.", "A shell's centre is the mean energy of the middle 80% of its filled states, over all its element's atoms, and its marks are the means around their 10% and 90% points. Its count includes its share of the bonds, so a formally empty shell has one too.", "What a shell has below the lowest energy that is counted, as in the 2s bands of N, O and F, is left out, so its count can be short.", "Energies are from the Fermi level, and states are counted down to −12 eV, or −17 for Rb 4p. A shell may have gaps between its marks, so its centre is a mean and needn't be a level. Weight in a distant band can pull a mark far out, and the centre too.", "Densities of states are of both spins, and are converged to about 5%, except beside narrow peaks and in dips. Those at the Fermi level are averaged over about 0.1 eV, so beside a steep edge they take in its tail.", "The empty d shell of Rb isn't projected on, though those of Ca, Sr and Ba are. So the other atoms' figures take in part of that weight, and can read up to about a fifth higher than they would beside one of those three.", "The rest of the states lies in shells that aren't named, such as most elements' outer s, or in no orbital, as between the atoms. Most metals' empty p shells aren't projected on, so their neighbours' counts and shares take in part of that weight.", "The empty d shell of Sr is projected on for the shares, and not for the counts.", "The d shell of Sr is wide enough to take in part of the neighbours' states, so its weight at the Fermi level can be too high.", "These states are calculated without spin–orbit coupling, which would split Rb 4p.", "The remaining notes are on the crystal's structure and ground state.", "r²SCAN can give a metal moments that are too large, or that the real one lacks, and can choose the wrong order."], "caution": "The crystal's structure or ground state is in some doubt; see the notes after the results.", "values": {"filled_shells": {"Rb 4p": {"electrons_per_atom": 6.0, "centre_eV": -6.73, "lower_mark_eV": -6.9, "upper_mark_eV": -6.4}, "F 2p": {"electrons_per_atom": 5.7, "centre_eV": -1.21, "lower_mark_eV": -1.9, "upper_mark_eV": -0.5}}, "states_at_the_fermi_level_per_eV_per_atom": 0.25, "mean_states_per_eV_per_atom_in_ranges_from_the_fermi_level": {"−1.5 to 0 eV": 1.78, "−0.3 to 0 eV": 0.46, "0 to 0.3 eV": 0.35, "0 to 1.5 eV": 0.074}, "shares_at_the_fermi_level_percent": {"F 2p": 98, "Sr 4d": 1, "the rest": 1}, "states_at_the_fermi_level_per_eV_per_atom_of_its_element": {"Sr 4d": 0.006, "F 2p": 0.37}}, "structure": {"cell": {"a": 5.508, "b": 6.051, "c": 19.339}, "sites": [["Rb", "4a", 0, 0, 0], ["Sr", "8i", 0, 0, 0.325], ["F", "8f", 0.25, 0.25, 0.25], ["F", "16j", 0.25, 0.25, 0.1006]], "relaxed_in": "r²SCAN", "starting_structure": "a calculated one from the Alexandria database"}, "ground_state": {"method": "r²SCAN", "program": "our DFT code", "energy_above_hull_meV_per_atom": 85, "magnetic_order": "ferromagnetic", "kind_of_order_is_decided_in_this_method": false}, "notes_on_the_results": {"notes": ["Within 1.5 eV of the Fermi level the density of states, per eV and atom and averaged over about 0.1 eV, is highest (2.92) at −0.70 eV. It stays above half of that from −1.88 to −0.53 eV, which reaches beyond those 1.5 eV. Within 1.5 eV of the Fermi level it is lowest (0.000) at the upper end of that range.", "The remaining notes are on the crystal's structure and ground state.", "The crystal's relaxation began in space group I4/mmm with 9 atoms in the primitive cell, and didn't keep that symmetry.", "The magnetic order is undecided, since the lowest states are too close to rank with confidence.", "The crystal's carriers and moments are those of holes in its anions' p bands. A functional without exact exchange spreads such holes too far, and so can a hybrid on the same symmetric structure. A real crystal would probably trap them, on single anions or in bonds between two, and not be a magnetic metal."]}, "run_times": {"this_property": ["Our DFT code, r²SCAN single point with density of states, 2 runs (18 atoms, 252 k-points, 12×12×12 k-mesh for the density of states, spin-polarised): 2.9 to 8.4 min each on 16 vCPUs (Intel Xeon).", "Of these, the runs added for the analysis of the shells (methods run: r²SCAN) used 2.2 vCPU-hours.", "Of these, the runs added for the analysis of the Fermi level (methods run: r²SCAN) used 47 vCPU-minutes.", "A calculation may also rest on runs that weren't added for it."]}}